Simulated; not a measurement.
{"formula": "Tl", "space_group": "P6_3/mmc", "property": "relaxed structure and ground state", "method": {"name": "vdW-DF2", "program": "VASP 6.6.1", "in_general": "The crystal is relaxed with density functional theory in VASP, a plane-wave PAW code, using vdW-DF2, a nonlocal van der Waals functional, with spin. DFT starts from a learned potential's guess (PET-MAD or PET-OMat) where that lies near the starting structure, and from the starting structure too where the guess goes far. A few collinear magnetic orders are tried wherever a moment survives, and the relaxation keeps the starting symmetry unless such an order lowers it. All this is at 0 K, for perfectly ordered crystals, without zero-point energy, spin–orbit coupling or a Hubbard U. VASP gives the energies, forces and stresses, and our own optimiser moves the atoms and the cell, with the stress corrected for the finite cutoff."}, "values": {"volume_Å3_per_atom": 36.37, "density_g_per_cm3": 9.33, "formation_energy_eV_per_atom": 0.0, "band_gap_eV": 0.0, "magnetic_order": "none"}, "structure": {"cell": {"a": 3.765, "c": 5.926}, "sites": [["Tl", "2c", "1/3", "2/3", 0.25]], "relaxed_in": "vdW-DF2", "starting_structure": "a measured one from the Crystallography Open Database", "before_relaxation": {"space_group": "P6_3/mmc", "cell": {"a": 3.456, "c": 5.525}, "sites": [["Tl", "2c", "1/3", "2/3", 0.25]]}}, "measured": ["Measured at 297 K: a = 3.456 Å and c = 5.525 Å (Wyckoff, Crystal Structures, volume 1, 1963; COD 9008519). The relaxed volume is 27.3% larger."], "notes_on_the_results": {"notes": ["Relaxed Tl: space group P6_3/mmc, 2 atoms in the primitive cell, 36.37 Å³ per atom, 9.33 g/cm³", "Neighbours: Tl has 12 Tl (6 at 3.67 and 6 at 3.76 Å) [anticuboctahedron].", "Formation energy: 0.000 eV per atom, from hcp Tl (space group P6_3/mmc).", "Magnetism: no moments survive from a start with parallel spins.", "Band gap (vdW-DF2): none, so it is a metal. The density of states at the Fermi level, averaged over about 0.1 eV, is 0.54 per eV per atom."]}, "run_times": {"this_calculation": ["VASP, vdW-DF2 single point (2 atoms, 75 k-points, spin-polarised, light settings): 14 s on 16 vCPUs (AMD EPYC).", "The learned potential PET-OMat, finite-difference Hessian to precondition DFT's relaxation, 2 runs (2 atoms): 12 to 13 s each on 4 vCPUs (AMD EPYC).", "VASP, vdW-DF2 relaxation, 2 runs (2 atoms, 6 steps): 2.9 min (847 k-points) and 3.4 min (1,764 k-points) on 16 vCPUs.", "VASP, vdW-DF2 single point with band energies (2 atoms, 847 k-points, bands at 138 k-points): 47 s on 16 vCPUs (AMD EPYC).", "Together these used 2.0 vCPU-hours."]}}